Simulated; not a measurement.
{"formula": "VS2", "space_group": "R-3m", "property": "electric field gradients and quadrupole couplings", "method": {"name": "r²SCAN+rVV10", "program": "dft", "known_error": "In our tests on 74 crystals, none a known magnet or with a U, 83 quadrupole couplings lay typically 10% from the measured ones, but small ones can be far off, and in four salts with nearly degenerate d orbitals Fe's Mössbauer splittings were mostly 1.6 to 3 times too large."}, "notes": ["The gradients are for atoms at rest. Vzz is the tensor's principal value of largest size. A coupling is the size of eQVzz/h, for the isotope's tabulated quadrupole moment Q (Stone, IAEA, INDC(NDS)-0833, 2021). A site's number counts its element's sites in the structure's order.", "The gradients are those of the magnetic state, whose order, uneven filling of the orbitals or slight distortion can give a site a gradient or an asymmetry that the structure's symmetry forbids. Where it makes a site's atoms differ, the largest is given. An NQR line leaves out the hyperfine field of that order, which would split it.", "The remaining notes are on the crystal's structure and ground state.", "r²SCAN+rVV10 can give a metal moments that are too large, or that the real one lacks, and can choose the wrong order."], "caution": "Some of these results are doubtful; see the notes after them.", "structure": {"cell": {"a": 3.252, "c": 35.063}, "sites": [["V", "6c", 0, 0, 0.082], ["S", "6c", 0, 0, 0.2107], ["S", "6c", 0, 0, 0.3748]], "relaxed_in": "r²SCAN+rVV10", "starting_structure": "a calculated one from the Open Quantum Materials Database"}, "values": {"sites": {"V": {"Vzz_1e21_V_per_m2": -5.3, "asymmetry": 0.0, "Vzz_axis": "along c", "isotope": "51V", "quadrupole_coupling_size_MHz": 6.67, "highest_NQR_line_MHz": 1.43}, "S1": {"Vzz_1e21_V_per_m2": -4.24, "asymmetry": 0.0, "isotope": "33S", "quadrupole_coupling_size_MHz": 7.11, "highest_NQR_line_MHz": 3.55}, "S2": {"Vzz_1e21_V_per_m2": -3.8, "asymmetry": 0.0, "isotope": "33S", "quadrupole_coupling_size_MHz": 6.37, "highest_NQR_line_MHz": 3.19}}}, "ground_state": {"method": "r²SCAN+rVV10", "program": "dft", "energy_above_hull_meV_per_atom": 31, "magnetic_order": "ferromagnetic", "kind_of_order_is_decided_in_this_method": false}, "notes_on_the_results": {"notes": ["By Löwdin's projections, V's d orbitals hold 3.73 electrons, and dxy + dx²−y² − (dxz + dyz)/2 − dz² is −0.19, with z along the axis of Vzz. These counts move charge from anions to cations, so they compare only between sites with like neighbours, and to about 0.03 electron. A positive imbalance makes Vzz more positive, but uneven p orbitals, which aren't counted, often outweigh it.", "At S1 and S2, a coarser mesh of k-points may change the gradient by up to a quarter, or by 0.04 × 10²¹ V/m² where it is small.", "The remaining notes are on the crystal's structure and ground state.", "Another structure of this formula, one from the Materials Project in space group P6_3/mmc, lies 17 meV per atom below the crystal.", "The magnetic order is undecided, since the lowest states are too close to rank with confidence.", "The V ions lie on a symmetry axis and, by a rough count from the net moment, may have their d level partly filled, and no run started from a Jahn–Teller distortion that alternates from ion to ion. So r²SCAN+rVV10 could have missed a gap that needs such a distortion, or an order of the orbitals or charges.", "The ground state's bands, in r²SCAN+rVV10, touch or overlap only slightly, and that functional can close a real gap."]}, "run_times": {"this_property": ["r²SCAN+rVV10 single point with electric field gradients, 2 runs (6 atoms, spin-polarised): 23 s (2,000 k-points) and 62 s (4,563 k-points) on 16 vCPUs (Intel Xeon).", "r²SCAN+rVV10 single point (6 atoms, 1,600 k-points, spin-polarised): 17 s on 16 vCPUs (Intel Xeon).", "Together these used 27 vCPU-minutes."]}}